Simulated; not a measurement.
{"formula": "C18H20N4O8", "space_group": "P-1", "property": "electric field gradients and quadrupole couplings", "method": {"name": "r²SCAN+rVV10", "program": "dft", "known_error": "In our tests on 74 crystals, 83 quadrupole couplings of various elements lay typically 10% from the measured ones, and within 25% four times in five, though small ones can be far off."}, "notes": ["The gradients are for atoms at rest. Vzz is the tensor's principal value of largest size. A coupling is the size of eQVzz/h, for the isotope's tabulated quadrupole moment Q (Stone, IAEA, INDC(NDS)-0833, 2021). A site's number counts its element's sites in the structure's order.", "Our tests had no ²H, and no ¹⁴N in a molecule. Where water or a CH₃, NH₃ or NH₄ group turns, a measured coupling is an average, and can be far smaller.", "The remaining notes are on the crystal's structure and ground state.", "In a crystal of molecules, the gap in r²SCAN+rVV10 was typically 35 to 45% narrower than by G₀W₀ in our tests."], "caution": "Some of these results are doubtful; see the notes after them.", "values": {"sites": {"C1": {"Vzz_1e21_V_per_m2": 1.87, "asymmetry": 0.68}, "C2": {"Vzz_1e21_V_per_m2": -2.73, "asymmetry": 0.85}, "C3": {"Vzz_1e21_V_per_m2": -3.65, "asymmetry": 0.65}, "C4": {"Vzz_1e21_V_per_m2": 4.06, "asymmetry": 0.07}, "C5": {"Vzz_1e21_V_per_m2": 1.96, "asymmetry": 0.14}, "C6": {"Vzz_1e21_V_per_m2": 3.5, "asymmetry": 0.7}, "C7": {"Vzz_1e21_V_per_m2": 3.68, "asymmetry": 0.38}, "C8": {"Vzz_1e21_V_per_m2": 3.39, "asymmetry": 0.47}, "C9": {"Vzz_1e21_V_per_m2": 3.26, "asymmetry": 0.49}, "H1": {"Vzz_1e21_V_per_m2": 2.91, "asymmetry": 0.08, "isotope": "2H", "quadrupole_coupling_size_MHz": 0.201, "highest_NQR_line_MHz": 0.155}, "H2": {"Vzz_1e21_V_per_m2": 2.31, "asymmetry": 0.22, "isotope": "2H", "quadrupole_coupling_size_MHz": 0.16, "highest_NQR_line_MHz": 0.129}, "H3": {"Vzz_1e21_V_per_m2": 2.75, "asymmetry": 0.1, "isotope": "2H", "quadrupole_coupling_size_MHz": 0.19, "highest_NQR_line_MHz": 0.147}, "H4": {"Vzz_1e21_V_per_m2": 2.88, "asymmetry": 0.02, "isotope": "2H", "quadrupole_coupling_size_MHz": 0.199, "highest_NQR_line_MHz": 0.15}, "H5": {"Vzz_1e21_V_per_m2": 1.47, "asymmetry": 0.18, "isotope": "2H", "quadrupole_coupling_size_MHz": 0.101, "highest_NQR_line_MHz": 0.081}, "H6": {"Vzz_1e21_V_per_m2": 2.73, "asymmetry": 0.23, "isotope": "2H", "quadrupole_coupling_size_MHz": 0.189, "highest_NQR_line_MHz": 0.152}, "H7": {"Vzz_1e21_V_per_m2": 2.89, "asymmetry": 0.07, "isotope": "2H", "quadrupole_coupling_size_MHz": 0.2, "highest_NQR_line_MHz": 0.153}, "H8": {"Vzz_1e21_V_per_m2": 2.82, "asymmetry": 0.02, "isotope": "2H", "quadrupole_coupling_size_MHz": 0.195, "highest_NQR_line_MHz": 0.147}, "H9": {"Vzz_1e21_V_per_m2": 3.27, "asymmetry": 0.2, "isotope": "2H", "quadrupole_coupling_size_MHz": 0.226, "highest_NQR_line_MHz": 0.181}, "H10": {"Vzz_1e21_V_per_m2": 2.84, "asymmetry": 0.04, "isotope": "2H", "quadrupole_coupling_size_MHz": 0.196, "highest_NQR_line_MHz": 0.149}, "O1": {"Vzz_1e21_V_per_m2": -10.6, "asymmetry": 0.98, "isotope": "17O", "quadrupole_coupling_size_MHz": 6.57, "highest_NQR_line_MHz": 1.74}, "O2": {"Vzz_1e21_V_per_m2": 11.6, "asymmetry": 0.21, "isotope": "17O", "quadrupole_coupling_size_MHz": 7.16, "highest_NQR_line_MHz": 2.13}, "O3": {"Vzz_1e21_V_per_m2": -14.6, "asymmetry": 0.11, "isotope": "17O", "quadrupole_coupling_size_MHz": 9.02, "highest_NQR_line_MHz": 2.7}, "O4": {"Vzz_1e21_V_per_m2": -12.9, "asymmetry": 0.48, "isotope": "17O", "quadrupole_coupling_size_MHz": 7.99, "highest_NQR_line_MHz": 2.3}, "N1": {"Vzz_1e21_V_per_m2": 3.67, "asymmetry": 0.99, "isotope": "14N", "quadrupole_coupling_size_MHz": 1.81, "highest_NQR_line_MHz": 1.81}, "N2": {"Vzz_1e21_V_per_m2": -6.97, "asymmetry": 0.44, "Vzz_axis": "at 89° to the line to its nearest atom, an H", "isotope": "14N", "quadrupole_coupling_size_MHz": 3.44, "highest_NQR_line_MHz": 2.97}}}, "structure": {"cell": {"a": 3.592, "b": 9.608, "c": 13.049, "alpha": 93.01, "beta": 91.54, "gamma": 90.35}, "sites": [["C", "2i", -0.012, 0.1907, 0.2275], ["C", "2i", 0.0778, 0.0556, 0.1889], ["C", "2i", 0.1334, 0.0363, 0.6566], ["C", "2i", 0.1578, 0.792, 0.677], ["C", "2i", 0.2161, 0.9064, 0.6161], ["C", "2i", 0.3107, 0.5804, 0.3782], ["C", "2i", 0.3263, 0.668, 0.0715], ["C", "2i", 0.3936, 0.4813, 0.4589], ["C", "2i", 0.4399, 0.5215, 0.046], ["H", "2i", 0.0345, 0.2776, 0.1798], ["H", "2i", 0.0671, 0.8476, 0.2181], ["H", "2i", 0.1745, 0.1318, 0.6181], ["H", "2i", 0.2279, 0.6878, 0.6488], ["H", "2i", 0.1554, 0.5891, 0.2353], ["H", "2i", 0.2756, 0.9302, 0.0694], ["H", "2i", 0.3262, 0.8923, 0.5399], ["H", "2i", 0.2849, 0.3758, 0.4488], ["H", "2i", 0.2953, 0.1124, 0.0565], ["H", "2i", 0.4177, 0.4477, 0.1059], ["O", "2i", 0.163, 0.6901, 0.1568], ["O", "2i", 0.166, 0.5184, 0.2938], ["O", "2i", 0.3744, 0.7054, 0.3899], ["O", "2i", 0.3856, 0.7611, 0.0107], ["N", "2i", 0.0055, 0.9471, 0.2482], ["N", "2i", 0.2314, 0.0301, 0.0987]], "relaxed_in": "r²SCAN+rVV10", "starting_structure": "a measured one from the Crystallography Open Database"}, "ground_state": {"method": "r²SCAN+rVV10", "program": "dft", "energy_above_hull_meV_per_atom": 185, "magnetic_order": "none"}, "notes_on_the_results": {"notes": ["By Löwdin's projections, N1's p orbital along the axis of Vzz holds 1.18 electrons, and the two across it 1.40 each on average; N2's p orbital along the axis of Vzz holds 1.64 electrons, and the two across it 1.30 each on average. These counts move charge from anions to cations, so they compare only between sites with like neighbours, and to about 0.03 electron. In our tests such counts followed large changes of a gradient, but not always those of about 10%.", "Where the asymmetry is near 1, Vzz's sign and axis say little.", "The remaining notes are on the crystal's structure and ground state.", "Its volume ends 8% smaller than in the measured structure from which it began. The calculation leaves out thermal and zero-point expansion."]}, "run_times": {"this_property": ["r²SCAN+rVV10 single point with electric field gradients (50 atoms, 96 k-points): 36 s on 16 vCPUs (Intel Xeon).", "r²SCAN+rVV10 single point (50 atoms, 96 k-points): 46 s on 16 vCPUs (Intel Xeon).", "Together these used 22 vCPU-minutes."]}}